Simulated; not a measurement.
{"formula": "C30H38S12", "space_group": "P-1", "property": "effective masses", "method": {"name": "r²SCAN+rVV10 without spin–orbit coupling or phonons, as the bare bands' conductivity masses, averaged over each edge's carriers at 300 K", "program": "The DFT code and BoltzTraP2 26.3.1"}, "notes": ["A carrier's mass is the harmonic mean over directions.", "The distance to the next band is the least at one k-point, among the states within 0.1 eV of the edge.", "A density-of-states mass gives the effective density of states at 300 K, and can lie under the conductivity mass where a band isn't parabolic.", "Values are capped at 50 mₑ. A heavier mass is only rough, and the interpolation's noise can make it far too light.", "Coordinates of k are in the reciprocal axes of the conventional cell."], "caution": "Some of these results are doubtful; see the notes after them.", "values": {"electron_mass_mₑ": 2.7, "electron_masses_by_direction_mₑ": {"at 3° from [1−10]": 0.94, "at 24° from a": 30, "normal to the ab plane": "over 50"}, "electron_density_of_states_mass_mₑ": 6.1, "effective_density_of_conduction_states_at_300_K_per_cm3": 3.8e+20, "conduction_bottom_at": "near k = (0.2, 0.15, 0.42)", "distance_to_the_next_conduction_band_eV": 0.19, "hole_mass_mₑ": 8.0, "hole_masses_by_direction_mₑ": {"at 2° from a": 3.2, "at 4° from b": 15, "normal to the ab plane": "over 50"}, "hole_density_of_states_mass_mₑ": 6.3, "effective_density_of_valence_states_at_300_K_per_cm3": 4e+20, "valence_top_at": "Γ", "distance_to_the_next_valence_band_eV": 0.27}, "structure": {"cell": {"a": 5.315, "b": 8.787, "c": 18.527, "alpha": 77.66, "beta": 84.94, "gamma": 84.6}, "sites": [["C", "2i", 0.0404, 0.3925, 0.1068], ["C", "2i", 0.076, 0.083, 0.303], ["C", "2i", -0.0193, 0.1998, 0.7359], ["C", "2i", 0.098, 0.2683, 0.0604], ["C", "2i", 0.0696, 0.6515, 0.4669], ["C", "2i", 0.1411, 0.2296, 0.272], ["C", "2i", 0.1414, 0.3697, 0.4831], ["C", "2i", 0.1143, 0.1224, 0.805], ["C", "2i", 0.14, 0.7709, 0.9695], ["C", "2i", 0.2096, 0.5204, 0.4498], ["C", "2i", 0.2692, 0.4319, 0.141], ["C", "2i", 0.2541, 0.7324, 0.6387], ["C", "2i", 0.2803, 0.2333, 0.8284], ["C", "2i", 0.4384, 0.151, 0.8921], ["C", "2i", 0.4549, 0.6703, 0.6019], ["H", "2i", -0.0257, 0.0817, 0.8503], ["H", "2i", 0.1324, 0.6932, 0.2569], ["H", "2i", 0.0403, 0.4997, 0.9278], ["H", "2i", 0.1252, 0.7677, 0.4417], ["H", "2i", 0.0982, 0.8558, 1.0051], ["H", "2i", 0.1055, 0.6445, 0.849], ["H", "2i", 0.1876, 0.1631, 0.0943], ["H", "2i", 0.226, 0.5341, 0.166], ["H", "2i", 0.1164, 0.2326, 0.6883], ["H", "2i", 0.238, 0.3086, 0.0148], ["H", "2i", 0.1614, 0.3317, 0.844], ["H", "2i", 0.2357, 0.6664, 1.0022], ["H", "2i", 0.2317, 0.019, 0.7945], ["H", "2i", 0.2746, 0.8198, 0.9244], ["H", "2i", 0.3191, 0.1049, 0.9416], ["H", "2i", 0.4284, 0.4575, 0.0997], ["H", "2i", 0.4044, 0.2851, 0.7809], ["H", "2i", 0.4369, 0.7705, 0.093], ["H", "2i", 0.4442, 0.9473, 0.1236], ["S", "2i", 0.0352, 0.6163, 0.696], ["S", "2i", 0.2549, 0.9149, 0.2888], ["S", "2i", 0.1804, 0.9342, 0.6298], ["S", "2i", 0.3414, 0.2137, 0.4616], ["S", "2i", 0.4037, 0.2712, 0.2101], ["S", "2i", 0.4785, 0.5322, 0.3879]], "relaxed_in": "r²SCAN+rVV10", "starting_structure": "a measured one from the Crystallography Open Database"}, "ground_state": {"method": "r²SCAN+rVV10", "program": "dft", "energy_above_hull_meV_per_atom": 130, "magnetic_order": "none"}, "notes_on_the_results": {"notes": ["The conduction band comes within 0.02 eV of its bottom at Γ too.", "Electrons, whose edge lies at a point near k = (0.2, 0.15, 0.42): 0.94 mₑ at 3° from [1−10], 30.0 at 24° from a and 4300 normal to the ab plane, with a harmonic mean of 2.72. Their band comes within 0.02 eV of that edge at Γ, where the gap counts as direct. Their density-of-states mass, with all bands and valleys, is 6.14 mₑ. At the edge's own wavevector, the next band lies 0.28 eV higher. Among the states within 0.1 eV of the edge, that vertical distance falls to about 0.19 eV.", "Holes, whose edge lies at Γ: 3.24 mₑ at 2° from a, 14.7 at 4° from b and 35000 normal to the ab plane, with a harmonic mean of 7.97. Their density-of-states mass, with all bands and valleys, is 6.35 mₑ. At the edge's own wavevector, the next band lies 0.30 eV lower. Among the states within 0.1 eV of the edge, that vertical distance falls to about 0.27 eV.", "The remaining notes are on the crystal's structure and ground state.", "Its volume ends 7% smaller than in the measured structure from which it began. The calculation leaves out thermal and zero-point expansion.", "In our tests on crystals of molecules, so narrow a gap in r²SCAN+rVV10 was typically 25 to 40% narrower than HSE06's, which may itself be too narrow."], "on_the_method": {"known_error": "We have no test on crystals of molecules or on bands as narrow as its holes', whose masses depend strongly on the functional, and whose real carriers often hop as small polarons."}}, "run_times": {"this_property": ["r²SCAN+rVV10 single point with band energies, 6 runs (80 atoms, 12 k-points): from 9 s (bands at 2 k-points) to 1.8 min (bands at 287 k-points) on 16 vCPUs, summing to 7.0 min.", "BoltzTraP2, band interpolation and Boltzmann transport (80 atoms, 5 bands, 566 irreducible k-points): 7 s on 4 vCPUs (AMD EPYC).", "Together these used 1.9 vCPU-hours."]}}